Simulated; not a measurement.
{"material": "amorphous CaMgO₂ on monolayer MoS₂", "family": "amorphous insulators on monolayer channels", "design": {"channel": "MoS2", "host": "Ca", "guest": "Mg", "share": 0.5, "nitrogen": 0}, "what": "one periodic stack of amorphous CaMgO₂ and monolayer MoS₂, with two interfaces", "formula": "Ca33Mg33Mo12H8O70S24", "method": "A stack is periodic, with one perfect trigonal prismatic sheet of 12 formula units between the two faces of a film of the insulator. The film was melted and quenched alone by the learned potential PET-MAD, with every mass set to 25 u, and four hydrogens on each face, which extra anions balance (two H₂O in an oxide). Restraints kept it within 21 Å, the anions apart, and each hydrogen on an anion near its face. That potential, with D3's dispersion, laid the sheet on the film and set the stack's height. Then r²SCAN+rVV10 relaxed its atoms for up to about eight steps at Γ, and r²SCAN at one other k-point lined up the sheet and the film's middle by the potentials at their atoms. The insulator's edges are medians over 6 cells of the glass alone, which PET-MAD quenched and r²SCAN relaxed. They are from PBE0 with 1/ε∞ of exact exchange, in one snapshot of PET-MAD's zero-point and 300 K vibrations. The sheet is cut from the 2H crystal, as r²SCAN+rVV10 relaxes that. Its edges are the free sheet's in HSE06, each moved as spin–orbit coupling moves r²SCAN's. The code is our DFT code, but for the crystal, the spin–orbit shifts and the glass's ε∞, which are VASP's.", "check_against_measurements": {"summary": "This method failed its check, against 20 barriers for holes by photoemission on MoS₂ and WS₂ of one or more layers. A change of insulator was 1.31 eV off (root mean square), where 0.5 was allowed and predicting no change gives 1.28. The values were 1.0 eV off, and the worst, one each of TiO₂ and ZnO, 2.5 eV. Three changes of channel on silica were 0.95 eV off, against 0.57. Six conduction edges by internal photoemission were from 0.4 eV too low to 1.4 eV too high. These figures are from before hydrogen was tethered to the anions in the melt. The channel's gap, which the barrier for electrons subtracts, is unchecked, as are the density, the permittivity and the bonds.", "properties": {}}, "caveats": ["The barriers rest on the dipoles of the film's faces, which the potential and the assumed amount of hydrogen set, and the standard errors leave that out. The potential feels no long-range field, and nothing keeps a film unpolarised. So a stack's barriers are for the film's middle, between faces whose own can differ by 2 eV. An insulator that is grown on a sheet may meet it quite differently, and its screening of the sheet's gap isn't included.", "A stack has a gap if r²SCAN gives it over 0.3 eV at its one k-point. The others are averaged in, and the mean is unsound if they are the majority.", "By our own rule, a cell is partly crystallised if its cations' strongest Bragg peak is over half a perfect crystal's. Glassy ones have 0.15 to 0.4 of it, and some lie between.", "The hybrid's gaps of these glasses can miss those of real films by about 2 eV either way. Silica's is 9.9 eV against a measured 8.9 (Afanas'ev and Stesmans, 2000).", "The quick quench leaves defects in some films, such as molecules of water, or silicon with under four anions."], "this_stack": {"electron_barrier_ev": 3.642, "hole_barrier_ev": -0.458, "r2scan_gap_at_one_k_point_ev": 0.135}, "mean_of_all_stacks": {"electron_barrier_ev": 3.368, "hole_barrier_ev": -0.182, "percent_with_a_gap": 50.0}, "partly_crystallised": false, "strongest_bragg_peak_of_the_cations": 0.157, "closest_pair_across_without_hydrogen": {"atoms": "S–O", "angstrom": 2.73}, "hydrogens_on_no_anion": 0, "oxygens_with_two_or_more_hydrogens": 0, "quench_ps": 15.6, "structure_from_learned_potential": {"lattice_angstrom": [[11.0, 0.0, 0.0], [-5.5, 9.526, 0.0], [0.0, 0.0, 26.898]], "sites_fractional": [["Mo", 0.173, 0.6758, 0.0531], ["S", 0.8376, 0.3392, 0.9942], ["S", 0.8388, 0.3413, 0.1098], ["Mo", 0.3393, 0.0076, 0.0529], ["S", 0.008, 0.6763, 0.9941], ["S", 0.006, 0.6754, 0.1101], ["Mo", 0.1715, 0.174, 0.0527], ["S", 0.84, 0.8426, 0.9945], ["S", 0.8413, 0.8429, 0.1102], ["Mo", 0.3389, 0.5076, 0.0532], ["S", 0.0058, 0.1745, 0.9946], ["S", 0.0053, 0.1751, 0.1104], ["Mo", 0.5063, 0.8414, 0.0529], ["S", 0.1721, 0.5095, 0.9961], ["S", 0.1713, 0.5075, 0.1105], ["Mo", 0.5038, 0.3385, 0.053], ["S", 0.1741, 0.009, 0.9944], ["S", 0.1723, 0.0075, 0.1101], ["Mo", 0.6734, 0.6769, 0.0528], ["S", 0.3386, 0.3408, 0.9956], ["S", 0.3385, 0.3406, 0.111], ["Mo", 0.8398, 0.0089, 0.0526], ["S", 0.5054, 0.6741, 0.9949], ["S", 0.5063, 0.6752, 0.1109], ["Mo", 0.6713, 0.1731, 0.0526], ["S", 0.3396, 0.8416, 0.9957], ["S", 0.3399, 0.8417, 0.1108], ["Mo", 0.8424, 0.5084, 0.0515], ["S", 0.5049, 0.1729, 0.9951], ["S", 0.5059, 0.1738, 0.111], ["Mo", 0.0072, 0.8424, 0.052], ["S", 0.6716, 0.508, 0.9964], ["S", 0.6757, 0.5081, 0.1087], ["Mo", 0.0049, 0.3401, 0.0524], ["S", 0.6724, 0.0074, 0.9948], ["S", 0.6729, 0.0084, 0.1105], ["O", 0.6213, 0.3329, 0.4364], ["O", 0.0718, 0.1672, 0.7306], ["O", 0.953, 0.3667, 0.8686], ["O", 0.4272, 0.7202, 0.6885], ["O", 0.0758, 0.9116, 0.7765], ["O", 0.1513, 0.4591, 0.323], ["O", 0.4023, 0.4565, 0.4044], ["Ca", 0.8558, 0.9719, 0.6139], ["Ca", 0.7392, 0.9479, 0.3747], ["O", 0.1467, 0.8314, 0.4197], ["Ca", 0.3988, 0.4798, 0.316], ["O", 0.9797, 0.8894, 0.6551], ["Mg", 0.3246, 0.6041, 0.8593], ["Mg", 0.6279, 0.5729, 0.5692], ["Ca", 0.2517, 0.0397, 0.291], ["O", 0.6586, 0.12, 0.8461], ["O", 0.3759, 0.9335, 0.4868], ["Mg", 0.6157, 0.5488, 0.9054], ["O", 0.7833, 0.7824, 0.4027], ["O", 0.6119, 0.0766, 0.7152], ["Ca", 0.7568, 0.4496, 0.5078], ["O", 0.215, 0.4136, 0.8916], ["Ca", 0.9564, 0.747, 0.5809], ["O", 0.6941, 0.4714, 0.6966], ["Mg", 0.8572, 0.1749, 0.8355], ["Mg", 0.3273, 0.9138, 0.3823], ["Ca", 0.9855, 0.362, 0.5855], ["Mg", 0.0127, 0.6318, 0.4346], ["Ca", 0.2159, 0.666, 0.654], ["O", 0.2778, 0.1184, 0.3789], ["O", 0.8755, 0.2891, 0.775], ["Mg", 0.6418, 0.1147, 0.6423], ["Ca", 0.2618, 0.3325, 0.6962], ["Ca", 0.0361, 0.9425, 0.389], ["Mg", 0.1617, 0.8389, 0.4936], ["Mg", 0.3724, 0.6286, 0.7513], ["O", 0.8224, 0.2834, 0.6415], ["O", 0.7955, 0.6058, 0.8806], ["Ca", 0.9517, 0.2714, 0.7028], ["Mg", 0.8174, 0.4079, 0.3217], ["Mg", 0.8078, 0.4538, 0.6444], ["O", 0.4518, 0.6798, 0.4816], ["Mg", 0.768, 0.5166, 0.7647], ["O", 0.6041, 0.5418, 0.4984], ["O", 0.1163, 0.0783, 0.2335], ["O", 0.3812, 0.288, 0.2734], ["Mg", 0.6392, 0.1107, 0.319], ["Mg", 0.1938, 0.11, 0.7689], ["Ca", 0.5044, 0.3206, 0.6393], ["O", 0.4064, 0.7831, 0.3868], ["O", 0.9556, 0.1464, 0.5527], ["Ca", 0.7014, 0.7812, 0.4862], ["Mg", 0.2937, 0.4352, 0.6019], ["Mg", 0.2798, 0.6278, 0.5183], ["O", 0.2727, 0.2479, 0.6184], ["Mg", 0.004, 0.2585, 0.3483], ["O", 0.148, 0.4223, 0.6511], ["Mg", 0.4663, 0.3347, 0.768], ["O", 0.9686, 0.6096, 0.781], ["O", 0.036, 0.8658, 0.3122], ["Mg", 0.4287, 0.8048, 0.3148], ["Mg", 0.3604, 0.3642, 0.8722], ["O", 0.7221, 0.8869, 0.6817], ["O", 0.6993, 0.4521, 0.5875], ["Mg", 0.2508, 0.2624, 0.4126], ["Mg", 0.957, 0.9736, 0.2784], ["Ca", 0.4156, 0.142, 0.4569], ["Mg", 0.5971, 0.4018, 0.2632], ["Mg", 0.0179, 0.4708, 0.8023], ["Mg", 0.6174, 0.7919, 0.2569], ["Mg", 0.4124, 0.0378, 0.7147], ["O", 0.2341, 0.8554, 0.7], ["O", 0.4131, 0.002, 0.7903], ["Ca", 0.6272, 0.6384, 0.6915], ["Ca", 0.8994, 0.9429, 0.7365], ["O", 0.9084, 0.5612, 0.3727], ["Mg", 0.4857, 0.8607, 0.4526], ["Mg", 0.5147, 0.9272, 0.8287], ["Ca", 0.5048, 0.2652, 0.3581], ["O", 0.3182, 0.2326, 0.8197], ["Mg", 0.5867, 0.6481, 0.8014], ["O", 0.5387, 0.7951, 0.7872], ["Ca", 0.4477, 0.1495, 0.855], ["O", 0.822, 0.2423, 0.3512], ["O", 0.6309, 0.3435, 0.7987], ["O", 0.7951, 0.8069, 0.2543], ["O", 0.7472, 0.7761, 0.5701], ["Ca", 0.5344, 0.7703, 0.6103], ["O", 0.1722, 0.9434, 0.5579], ["Ca", 0.9972, 0.7393, 0.7054], ["Ca", 0.1668, 0.1537, 0.5459], ["O", 0.6054, 0.5281, 0.212], ["Ca", 0.2127, 0.0251, 0.646], ["Ca", 0.8107, 0.6865, 0.325], ["Mg", 0.5772, 0.8875, 0.7208], ["Ca", 0.7296, 0.21, 0.4275], ["O", 0.0987, 0.2979, 0.4106], ["Ca", 0.3999, 0.9519, 0.5688], ["O", 0.4519, 0.5027, 0.7503], ["Mg", 0.6669, 0.1945, 0.7749], ["O", 0.3216, 0.7239, 0.5813], ["O", 0.9926, 0.611, 0.6371], ["O", 0.8294, 0.289, 0.5072], ["O", 0.7612, 0.6991, 0.7674], ["Ca", 0.9159, 0.7833, 0.8324], ["O", 0.6954, 0.9884, 0.4613], ["Ca", 0.2086, 0.801, 0.7842], ["O", 0.2345, 0.4324, 0.5349], ["O", 0.519, 0.3447, 0.9003], ["Ca", 0.6403, 0.5397, 0.4136], ["O", 0.628, 0.9372, 0.3012], ["O", 0.5246, 0.0773, 0.3841], ["O", 0.4909, 0.5374, 0.6211], ["Mg", 0.4039, 0.4658, 0.4847], ["Ca", 0.8368, 0.6691, 0.2073], ["Ca", 0.7477, 0.3872, 0.8771], ["O", 0.222, 0.5853, 0.7963], ["O", 0.4306, 0.6598, 0.2755], ["O", 0.3655, 0.7979, 0.8754], ["O", 0.9538, 0.0642, 0.339], ["Ca", 0.2657, 0.5594, 0.4048], ["O", 0.6054, 0.4916, 0.329], ["O", 0.6365, 0.9991, 0.5847], ["Ca", 0.0806, 0.6886, 0.313], ["O", 0.2992, 0.8736, 0.309], ["O", 0.6299, 0.2641, 0.2922], ["O", 0.9554, 0.6752, 0.5004], ["O", 0.854, 0.9904, 0.8243], ["O", 0.2994, 0.2473, 0.4809], ["Mg", 0.7616, 0.0922, 0.5275], ["O", 0.8678, 0.5564, 0.2684], ["O", 0.4543, 0.0954, 0.6362], ["O", 0.1322, 0.565, 0.4666], ["Ca", 0.0452, 0.3303, 0.483], ["O", 0.3559, 0.1904, 0.7177], ["O", 0.4884, 0.5745, 0.8631], ["H", 0.5242, 0.5019, 0.1919], ["H", 0.1066, 0.0874, 0.1986], ["H", 0.3081, 0.2574, 0.2485], ["H", 0.182, 0.4932, 0.2898], ["H", 0.2069, 0.4139, 0.9272], ["H", 0.3639, 0.8194, 0.91], ["H", 0.7536, 0.9268, 0.8241], ["H", 0.0367, 0.386, 0.8871]]}, "structure_after_r2scan": {"lattice_angstrom": [[11.0, 0.0, 0.0], [-5.5, 9.526, 0.0], [0.0, 0.0, 26.898]], "sites_fractional": [["Mo", 0.2124, 0.7039, 0.0587], ["S", 0.8784, 0.3676, 0.9989], ["S", 0.8788, 0.3712, 0.1153], ["Mo", 0.3796, 0.0371, 0.0582], ["S", 0.0482, 0.7046, 0.9989], ["S", 0.0434, 0.7023, 0.1155], ["Mo", 0.212, 0.2033, 0.0581], ["S", 0.8785, 0.87, 0.9995], ["S", 0.8798, 0.8696, 0.1159], ["Mo", 0.3791, 0.5359, 0.0593], ["S", 0.045, 0.2026, 1.0], ["S", 0.0452, 0.2034, 0.1161], ["Mo", 0.5461, 0.8696, 0.0586], ["S", 0.2136, 0.5383, 0.0014], ["S", 0.2112, 0.536, 0.1168], ["Mo", 0.5438, 0.3679, 0.0581], ["S", 0.2133, 0.0374, 0.9997], ["S", 0.2119, 0.0358, 0.1157], ["Mo", 0.7124, 0.7032, 0.0578], ["S", 0.3785, 0.3703, 0.0004], ["S", 0.3786, 0.3681, 0.1169], ["Mo", 0.8786, 0.0363, 0.0581], ["S", 0.5443, 0.7021, 0.0004], ["S", 0.5473, 0.7033, 0.1169], ["Mo", 0.7115, 0.2028, 0.0581], ["S", 0.3798, 0.8702, 0.0009], ["S", 0.3794, 0.8704, 0.1167], ["Mo", 0.8803, 0.5364, 0.0558], ["S", 0.5451, 0.2029, 0.9998], ["S", 0.5455, 0.203, 0.1166], ["Mo", 0.0457, 0.8697, 0.0573], ["S", 0.7091, 0.535, 0.9996], ["S", 0.715, 0.5348, 0.1136], ["Mo", 0.0453, 0.3696, 0.058], ["S", 0.7115, 0.0357, 0.0002], ["S", 0.7126, 0.0371, 0.1164], ["O", 0.6044, 0.3223, 0.435], ["O", 0.0597, 0.16, 0.7318], ["O", 0.9524, 0.3532, 0.8678], ["O", 0.4139, 0.7132, 0.6879], ["O", 0.0671, 0.9036, 0.7767], ["O", 0.1449, 0.4575, 0.3215], ["O", 0.3926, 0.4466, 0.4016], ["Ca", 0.8421, 0.9617, 0.6126], ["Ca", 0.7228, 0.9394, 0.3732], ["O", 0.1341, 0.8173, 0.4147], ["Ca", 0.3873, 0.479, 0.315], ["O", 0.9691, 0.882, 0.6541], ["Mg", 0.3276, 0.6039, 0.8601], ["Mg", 0.615, 0.5632, 0.5677], ["Ca", 0.2411, 0.0314, 0.2899], ["O", 0.6532, 0.1177, 0.8458], ["O", 0.3637, 0.9229, 0.4832], ["Mg", 0.618, 0.5384, 0.9046], ["O", 0.771, 0.7755, 0.4], ["O", 0.6028, 0.0688, 0.7139], ["Ca", 0.7424, 0.438, 0.5063], ["O", 0.218, 0.4149, 0.8947], ["Ca", 0.9454, 0.7407, 0.5787], ["O", 0.6817, 0.4578, 0.6951], ["Mg", 0.8498, 0.1652, 0.8319], ["Mg", 0.3195, 0.903, 0.3799], ["Ca", 0.975, 0.3487, 0.5841], ["Mg", 0.9947, 0.6207, 0.4327], ["Ca", 0.2042, 0.6572, 0.6517], ["O", 0.2628, 0.1106, 0.3761], ["O", 0.8649, 0.2874, 0.7741], ["Mg", 0.6308, 0.1057, 0.6405], ["Ca", 0.2485, 0.3217, 0.6949], ["Ca", 0.024, 0.9343, 0.3869], ["Mg", 0.1509, 0.8262, 0.4906], ["Mg", 0.3609, 0.6209, 0.7506], ["O", 0.8116, 0.2741, 0.6401], ["O", 0.8019, 0.5943, 0.8857], ["Ca", 0.9388, 0.2623, 0.7018], ["Mg", 0.8012, 0.4031, 0.3191], ["Mg", 0.7961, 0.4439, 0.642], ["O", 0.4363, 0.6668, 0.4788], ["Mg", 0.7589, 0.5028, 0.762], ["O", 0.5929, 0.5336, 0.4964], ["O", 0.1058, 0.0726, 0.2317], ["O", 0.363, 0.2839, 0.2723], ["Mg", 0.6272, 0.1079, 0.3168], ["Mg", 0.1829, 0.1027, 0.7693], ["Ca", 0.4914, 0.3096, 0.6375], ["O", 0.404, 0.7754, 0.3827], ["O", 0.9427, 0.1356, 0.5511], ["Ca", 0.6903, 0.7719, 0.4845], ["Mg", 0.2822, 0.4249, 0.6008], ["Mg", 0.2684, 0.6177, 0.5176], ["O", 0.2599, 0.2376, 0.6171], ["Mg", 0.9915, 0.255, 0.3468], ["O", 0.1366, 0.4136, 0.6502], ["Mg", 0.4559, 0.3276, 0.7664], ["O", 0.9582, 0.6006, 0.7821], ["O", 0.0237, 0.8602, 0.3095], ["Mg", 0.4181, 0.7955, 0.3098], ["Mg", 0.3574, 0.3597, 0.8725], ["O", 0.7103, 0.8742, 0.6809], ["O", 0.6844, 0.4397, 0.5857], ["Mg", 0.2364, 0.2549, 0.4098], ["Mg", 0.9475, 0.9711, 0.2774], ["Ca", 0.3983, 0.1301, 0.4539], ["Mg", 0.5726, 0.3902, 0.2597], ["Mg", 0.0139, 0.4653, 0.8021], ["Mg", 0.6161, 0.8028, 0.2529], ["Mg", 0.4018, 0.0292, 0.7127], ["O", 0.2224, 0.8461, 0.6991], ["O", 0.4067, 0.9943, 0.7898], ["Ca", 0.6167, 0.6276, 0.6899], ["Ca", 0.89, 0.9332, 0.7353], ["O", 0.8819, 0.5529, 0.3722], ["Mg", 0.4746, 0.8496, 0.4509], ["Mg", 0.5112, 0.9226, 0.8283], ["Ca", 0.4898, 0.2606, 0.3561], ["O", 0.3109, 0.2272, 0.82], ["Mg", 0.5779, 0.6398, 0.7996], ["O", 0.5305, 0.7871, 0.7869], ["Ca", 0.4436, 0.146, 0.852], ["O", 0.8094, 0.2402, 0.349], ["O", 0.6196, 0.336, 0.7989], ["O", 0.7873, 0.8065, 0.2499], ["O", 0.735, 0.7662, 0.5688], ["Ca", 0.5225, 0.7619, 0.6095], ["O", 0.162, 0.9348, 0.5551], ["Ca", 0.9866, 0.7311, 0.7034], ["Ca", 0.1545, 0.1452, 0.5439], ["O", 0.5993, 0.518, 0.2051], ["Ca", 0.2017, 0.0152, 0.6435], ["Ca", 0.7968, 0.6813, 0.323], ["Mg", 0.5674, 0.8791, 0.7196], ["Ca", 0.7146, 0.2018, 0.4256], ["O", 0.0891, 0.2977, 0.4088], ["Ca", 0.3902, 0.9456, 0.5659], ["O", 0.4409, 0.4953, 0.7497], ["Mg", 0.6562, 0.187, 0.7731], ["O", 0.3123, 0.7185, 0.5795], ["O", 0.9802, 0.6041, 0.6358], ["O", 0.8165, 0.2792, 0.5049], ["O", 0.7513, 0.6847, 0.7664], ["Ca", 0.9072, 0.761, 0.8295], ["O", 0.6826, 0.9789, 0.4595], ["Ca", 0.2006, 0.7964, 0.782], ["O", 0.2204, 0.4218, 0.5342], ["O", 0.5124, 0.3346, 0.9038], ["Ca", 0.633, 0.5322, 0.4112], ["O", 0.6171, 0.9363, 0.298], ["O", 0.5115, 0.0714, 0.381], ["O", 0.479, 0.5282, 0.6202], ["Mg", 0.3924, 0.4546, 0.4824], ["Ca", 0.8379, 0.6682, 0.2091], ["Ca", 0.7483, 0.3737, 0.8736], ["O", 0.2177, 0.5828, 0.7988], ["O", 0.432, 0.6567, 0.2674], ["O", 0.374, 0.7962, 0.879], ["O", 0.9397, 0.0585, 0.3382], ["Ca", 0.2577, 0.554, 0.4051], ["O", 0.5932, 0.4863, 0.3247], ["O", 0.626, 0.9898, 0.5832], ["Ca", 0.0683, 0.6827, 0.316], ["O", 0.2873, 0.863, 0.3063], ["O", 0.6136, 0.2578, 0.2883], ["O", 0.9411, 0.6683, 0.4978], ["O", 0.8391, 0.98, 0.8204], ["O", 0.2836, 0.2368, 0.4782], ["Mg", 0.7497, 0.0828, 0.5255], ["O", 0.8695, 0.555, 0.2673], ["O", 0.4425, 0.0851, 0.6348], ["O", 0.1206, 0.5615, 0.4659], ["Ca", 0.0322, 0.324, 0.4813], ["O", 0.3443, 0.1814, 0.7171], ["O", 0.4908, 0.5686, 0.8637], ["H", 0.5313, 0.5478, 0.2112], ["H", 0.1, 0.1136, 0.201], ["H", 0.2843, 0.2471, 0.2494], ["H", 0.1634, 0.4876, 0.2873], ["H", 0.2066, 0.4154, 0.9301], ["H", 0.381, 0.8228, 0.9133], ["H", 0.7391, 0.9138, 0.819], ["H", 0.039, 0.3742, 0.8849]]}, "definitions": "The barrier for holes is the channel's valence edge less the insulator's, and that for electrons is the insulator's conduction edge less the channel's. By our own rule, the glass's valence edge passes over one filled level for every 20 anions, which in oxides usually puts it 0.2 to 0.7 eV under the highest, and with nitrogen can put it further. Its conduction edge passes over up to as many empty levels that are spread over fewer than ten atoms.", "run_times": ["r²SCAN and HSE06 on the channel in our DFT code, 2 runs (3 to 12 atoms): 8 to 30 s each on 16 vCPUs (AMD EPYC, Intel Xeon).", "melt, quench and vibrations of the glass with PET-MAD, 6 runs (120 atoms): 2,224 to 3,639 s each on 4 vCPUs (AMD EPYC).", "r²SCAN relaxation of the glass in our DFT code, 6 runs (120 atoms): 100 to 439 s each on 16 vCPUs (AMD EPYC, Intel Xeon).", "levels of the glass in our DFT code, once with HSE06 and twice with dielectric-dependent PBE0, 6 runs (120 atoms): 294 to 620 s each on 16 vCPUs (AMD EPYC).", "melt and quench of the film with PET-MAD, 16 runs (144 atoms): 1,894 to 3,994 s each on 4 vCPUs (AMD EPYC).", "relaxation of the sheet on the film with PET-MAD and D3, 16 runs (180 atoms): 524 to 746 s each on 4 vCPUs (AMD EPYC).", "r²SCAN+rVV10 relaxation of the stack in our DFT code, 16 runs (180 atoms): 77 to 166 s each on 16 vCPUs (AMD EPYC)."]}